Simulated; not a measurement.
{"formula": "Ba2NdSbO6", "space_group": "R-3", "property": "point defect", "of": {"defect": "Sm on Nd's site"}, "method": {"name": "r²SCAN supercell at one k-point, searched from several starting structures in PBEsol, corrected for its size, and set against HSE06's band edges, with the 4f electrons of Sm held in the core, as many as Sm³⁺ has", "program": "VASP 6.6.1, with our DFT code for the band edges and the permittivity, and pydefect 0.10.1 for the correction", "known_error": "This sort of defect wasn't checked systematically, but donors' levels deeper than 0.1 eV were 0.4 eV from measured ones on average, and anion vacancies' 0.6 eV; any level at which the 4f shell of Sm gains or loses an electron is missing, and so is any charge that needs one; formation energies were 0.5 eV off for Schottky and Frenkel pairs, nearly all in halides, and a like calculation of neutral oxygen vacancies was 0.8 eV off."}, "notes": ["Charges from +2 to −2 were calculated, in a supercell of 60 atoms whose images lie 10.5 Å apart. There, at one mean-value k-point, away from Γ, VASP relaxed 16 defect structures with PBEsol, and then, with r²SCAN, the best at each charge that the defect held. A relaxation stops, often at its first step in the second functional, once it is predicted to gain under 4 meV more in the first or 8 meV in the second, and that gain is counted. One that runs out of steps may have up to 50 meV left. The size correction (after Kumagai and Oba) uses a static permittivity of 21 to 26 by axis.", "The 4f electrons of Sm are held in the core, so any band edge, level or trapping that they would bring is left out.", "O₂ is taken as no richer than at 1000 K and 1 bar, and all else is at 0 K.", "An electron that might trap itself beside it wasn't sought. This Sm has no valence electron left to give once the defect's charge is 0, so at +2 the further holes are on the host's atoms. Only the nearest neighbours are listed, so longer bonds may be left out. HSE06 often makes so wide a gap too narrow, by a few tenths of an eV or, in the widest, by over 2 eV, so levels may lie further from one edge or both than is given, and one just inside the true gap may be missed. The edges' error also passes into the formation energies of charged states, and of those with a shallow or localised carrier.", "The remaining notes are on the crystal's structure and ground state.", "Nd is calculated as trivalent, with its 4f electrons held in the core, so their moment and levels are left out. Its PAW file is pslibrary's, regenerated with an added f projector that was set by agreement with VASP.", "The gap in r²SCAN is usually too narrow, but the 4f levels that are left out, above all Pr's and Tb's, can really lie inside a wide gap, and make the real one narrower still.", "The ground state's values with spin–orbit coupling are our DFT code's without it, plus the changes that VASP finds in r²SCAN, since our DFT code can't add it with our PAW files that hold 4f electrons in the core."], "caution": "Some of these results are doubtful; see the notes after them.", "values": {"host_band_gap_eV": 5.73, "stable_charges": [0], "further_charges_may_be_stable": true, "transition_levels": [], "formation_energy_with_fermi_level_at_valence_band_top_eV": {"0": 0.07}, "formation_energy_with_fermi_level_in_mid_gap_eV": 0.07, "growth_for_these_energies": {"favours_the_defect": "most", "chemical_potentials_from_elements_at_0_K_eV": {"Sm": -7.79, "Nd": -7.39}, "in_equilibrium_with": ["solid Ba₂SmSbO₆ from the Materials Project"]}}, "structure": {"cell": {"a": 6.087, "c": 14.798}, "sites": [["Ba", "6c", 0, 0, 0.251], ["Nd", "3a", 0, 0, 0], ["Sb", "3b", 0, 0, 0.5], ["O", "18f", 0.0273, 0.4727, 0.2443]], "relaxed_in": "r²SCAN", "starting_structure": "a calculated one from the Materials Project"}, "ground_state": {"method": "r²SCAN", "program": "our DFT code", "energy_above_hull_meV_per_atom": 0, "magnetic_order_without_4f_moments": "none"}, "notes_on_the_results": {"notes": ["Aligned by the mean electrostatic potential, HSE06's valence-band top lies 0.78 eV below r²SCAN's, and its conduction-band bottom 0.20 eV above r²SCAN's, whose gap is 4.75 eV with the supercell's settings. These values leave out spin–orbit coupling, which hardly changes the ground state's gap. The 4f electrons of Nd are held in the core, so any band edge, level or trapping that they would bring is left out. Unless it is said below, a deep level stays put while those edges move, so its depth changes by that edge's shift.", "The charges' crossing (+2/0) lies 0.30 eV above the valence-band top.", "At a charge of 0, it has 6 O at 2.30 Å, where Nd had 6 O at 2.33 Å. At a charge of +2, it has 6 O at 2.23 to 2.56 Å, where Nd had 6 O at 2.33 Å, and 2 O atoms have moved 0.7 to 0.8 Å off their sites, and two O have formed a bond of 1.53 Å. At a charge of −2, it has 6 O at 2.15 to 2.32 Å, where Nd had 6 O at 2.33 Å. At a charge of +1 the defect has the localised hole. It is shared by two O, which close from 2.83 to 2.45 Å and hold 47% and 38% of its orbital.", "The following capture's numbers are only for information, and aren't settled, since the energy of one of its two charges isn't. At a charge of +1 the defect can capture an electron from the conduction-band bottom, which frees 5.19 eV. The atoms then move, by 3.2 amu^½ Å in mass-weighted distance, and give 1.20 eV to phonons, so the emission peaks at 3.99 eV. Of that relaxation, 0.38 eV is the correction for the cell's size, mostly for the ions' polarisation beyond it. The motion and its forces are only those within the cell. By the forces that set off that motion, the phonons' mean energy is 50 meV, and so the Huang–Rhys factor is 24. That makes the band 0.58 eV wide at half its height in the cold, and 0.67 eV at 300 K. The two states' parabolas cross 3.3 eV up, which is the classical barrier to capture without light. Any error in HSE06's gap passes into these energies.", "At a charge of −2, but for the move of the conduction-band bottom to HSE06's, electrons are bound hardly more deeply than in the perfect crystal, if at all, and may lie on the host. So that charge isn't counted. A hole traps itself beside it by 0.54 eV, and in the perfect crystal by 0.48 eV, so the defect hardly binds it, and the energy and levels at a charge of +1 aren't counted. Whether a charge more positive than 0 is stable isn't known, since that turns on an energy that this method can't give. Whether a charge more negative than 0 is stable isn't known, since that turns on an energy that this method can't give.", "These numbers aren't settled, and are only for information. With the Fermi level at the valence-band top, the formation energy came out at −0.54 eV at a charge of +2, −0.47 eV at +1, 5.52 eV at −1 and 9.88 eV at −2. A localised carrier's energy is from an orbital of the distorted cell without it, and moves with its band edge from r²SCAN to HSE06. Counted from the valence-band top, the runs put the level (+2/+1) at 0.07 eV, the level (+1/0) at 0.54 eV and the level (0/−2) at 4.91 eV."]}, "run_times": {"this_property": ["Our DFT code, r²SCAN single point (10 atoms, 4×4×4 k-mesh): 4 s on 4 vCPUs (AMD EPYC).", "Our DFT code, HSE06 single point with band energies (10 atoms, 3×3×3 k-mesh, bands at 1 k-point): 17 s on 16 vCPUs (Intel Xeon).", "Our DFT code, r²SCAN single point with band energies (10 atoms, 5×5×5 k-mesh, bands at 4 k-points): 8 s on 4 vCPUs (Intel Xeon).", "Our DFT code, r²SCAN DFPT Γ-point phonons, permittivity and Born charges with their ground state (10 atoms, 4×4×4 k-mesh, 4×4×4 k-mesh for the field's response in a reduced basis, 8×8×8 k-mesh for the sum of the electric susceptibility): 2.8 min on 16 vCPUs (AMD EPYC).", "pydefect, finite-size charge corrections, 18 runs: 2 to 3 s each on 4 vCPUs (AMD EPYC), summing to 39 s.", "Its runs, timed or not, include those on the perfect crystal, and any on an element, but not those behind its hull of competing phases."]}}